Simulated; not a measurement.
{"formula": "Bi2Te3", "space_group": "Pnma", "property": "refractive index and optical absorption", "method": {"name": "r²SCAN with spin–orbit coupling, by independent particles, with the shift that would give HSE06's gap without the coupling, and without excitons, local fields or phonons", "program": "dft", "known_error": "In our tests it missed 15 measured gaps of compounds of Tl, Pb or Bi by 0.4 eV on average, mostly too low, and eight refractive indices were 4% too high."}, "notes": ["Each transition is smeared by 0.1 eV, which limits how well an onset is placed.", "Local fields would lower the index and the absorption most for light polarised perpendicular to its layers. In our tests on four layered semiconductors, that index less the one within the layers was 0.2 to 0.6 too high, so a large birefringence may be half the real one, and a small one many times too small or of the wrong sign.", "The remaining notes are on the crystal's structure and ground state.", "The ground state's band edges weren't searched for again with spin–orbit coupling, so its gap with that may be too wide. The ground state's two gaps alone don't show whether spin–orbit coupling has inverted the bands.", "Without spin–orbit coupling, the gap in r²SCAN+rVV10 of a compound of Pb, Bi or Po can be far wider than the real one, as it is in PbTe and Bi₂Te₃.", "With spin–orbit coupling a gap in r²SCAN+rVV10 is usually too narrow, unless the bands are inverted, so it needn't be nearer the real one than the gap without."], "structure": {"cell": {"a": 13.095, "b": 4.35, "c": 12.324}, "sites": [["Bi", "4c", 0.0192, 0.25, 0.1681], ["Bi", "4c", 0.3538, 0.25, 0.9572], ["Te", "4c", 0.0574, 0.25, 0.6391], ["Te", "4c", 0.2156, 0.25, 0.3006], ["Te", "4c", 0.3706, 0.25, 0.5469]], "relaxed_in": "r²SCAN+rVV10", "starting_structure": "a guess, made by putting other elements into another crystal's structure, and relaxing or resizing it with learned potentials"}, "values": {"refractive_index_at_long_wavelengths": 5.43, "electronic_permittivity": 29.5, "refractive_index_at_589_nm": 4.45, "refractive_index_at_589_nm_by_polarisation": {"along a": 4.32, "along b": 4.3, "along c": 4.73}, "birefringence_at_long_wavelengths": 1.397, "birefringence_at_589_nm": 0.427, "abbe_number": null, "onset_of_direct_absorption_at_1_per_μm_eV": 0.46, "onset_above_band_gap_eV": 0.02, "onset_of_direct_absorption_at_10_per_μm_eV": 0.82, "direct_absorption_at_589_nm_per_μm": 72, "efficiency_of_an_ideal_solar_cell_0.5_μm_thick_by_direct_absorption_percent": 11.5}, "measured": ["Measured on Bi2Te3 (phase not stated): electronic permittivity 85 (in the basal plane, 15 K, infrared reflectance).", "Measured on Bi2Te3 (R-3m): electronic permittivity 85 (single crystal, in the basal plane, infrared optics).", "Measured on Bi2Te3 (R-3m): electronic permittivity 50 (single crystal, along c, infrared optics).", "Measured on Bi2Te3 (R-3m): refractive index 9 (at 15000 nm).", "Measured on Bi2Te3 (phase not stated): refractive index 9.2 (single crystal, in the basal plane, over 8-14 um wavelength).", "Measured on Bi2Te3 (R-3m): refractive index 9.2 (single crystal, at 11000 nm, 118 K, infrared).", "Measured on Bi2Te3 (R-3m): refractive index 9.2."], "ground_state": {"method": "r²SCAN+rVV10", "program": "dft", "energy_above_hull_meV_per_atom": 48, "magnetic_order": "none"}, "notes_on_the_results": {"notes": ["Every transition is moved up by 0.18 eV, which without the coupling would make the least direct gap 0.98 eV, as in HSE06. The coupling narrows r²SCAN's least direct gap by 0.54 eV, to 0.26 eV, which the shift makes 0.44 eV. It narrows r²SCAN's band gap by 0.49 eV, and the same change turns the 0.93 eV in HSE06 into 0.44 eV.", "Some polarisation reaches 1 per μm at 0.44 eV, and at 0.59 eV all of them do, a spread of 0.15 eV. By axis, it is first reached at 0.59 eV along a, 0.49 eV along b and 0.44 eV along c.", "Up to 7 eV, the mean ε₂, smoothed by 0.1 eV, has a peak of 29 at 2.1 eV.", "Light of 589 nm lies above the direct gap, so the index there is the real part of a complex one, which we haven't tested and which can change fast with the wavelength. The mean index doesn't rise from 656 nm to 486, where it is 4.83 and 3.63, so it has no Abbe number.", "Sunlight (AM1.5G) offers 66.8 mA/cm² above the band gap of 0.44 eV, of which a film 500 nm thick on a mirror, with no reflection at its front, absorbs 66.6. With only the radiative loss of a perfect absorber with that gap, a film's efficiency would be 11.5%.", "Without the coupling, by the same functional and shift, absorption would reach 1 per μm at 1.05 eV, which is 0.12 eV above its band gap of 0.93 eV; the spread between polarisations would be 0.26 eV; at 589 nm the absorption would be 59 per μm and the index 5.92; a film's efficiency would be 27.4%.", "HSE06's own gap with the coupling is 0.33 eV, where this spectrum takes 0.44.", "The remaining notes are on the crystal's structure and ground state.", "The crystal lies 48 meV per atom above another structure of this formula, a measured one (COD 9012064) in space group R-3m."]}, "run_times": {"this_property": ["r²SCAN single point (20 atoms, 12 k-points): 27 s on 4 vCPUs (Intel Xeon).", "r²SCAN single point (20 atoms, 81 k-points): 8 s on 16 vCPUs (AMD EPYC).", "r²SCAN single point with band energies, 3 runs (20 atoms, 32 k-points): from 13 s (bands at 40 k-points) to 51 s (bands at 72 k-points) on 16 vCPUs, summing to 77 s.", "r²SCAN single point with band energies (20 atoms, 32 k-points, bands at 7 k-points): 50 s on 4 vCPUs (Intel Xeon).", "HSE06 single point with band energies (20 atoms, 12 k-points, bands at 8 k-points): 74 s on 32 vCPUs (Intel Xeon).", "r²SCAN+SOC single point with band energies (20 atoms, 24 k-points, with a search for the band edges over many further k-points): 48 s on 16 vCPUs (Intel Xeon).", "r²SCAN+SOC ground state and band symmetries (20 atoms, 24 k-points): 4.4 min on 16 vCPUs (AMD EPYC).", "r²SCAN+SOC single point with independent-particle optics (20 atoms, 48 k-points, 384-point k-mesh for the optics, 552 bands): 21 min on 16 vCPUs (Intel Xeon).", "r²SCAN single point with independent-particle optics (20 atoms, 48 k-points, 384-point k-mesh for the optics, 276 bands): 3.1 min on 16 vCPUs (Intel Xeon).", "r²SCAN single point with independent-particle optics (20 atoms, 60 k-points, 30-point k-mesh for the optics, 276 bands, k·p interpolation between the k-points): 7.0 min on 4 vCPUs (Intel Xeon).", "Together these used 9.3 vCPU-hours."]}}